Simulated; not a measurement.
{"material": "amorphous Ge₄₃As₉Te₂₅Se₂₃", "family": "infrared chalcogenide glasses", "design": {"base": "Ge", "second": "As", "second_percent": 9, "third": "Se", "third_percent": 23, "fourth": "Te", "fourth_percent": 25}, "nominal_atomic_percent": {"As": 9.0, "Ge": 43.0, "Se": 23.0, "Te": 25.0}, "method": "One cell of this glass, which learned potentials quenched from the melt and DFT then relaxed. One cell's values scatter about the glass's. The melts were cooled under a load, which was chosen to bring six trial glasses near their measured densities. So fast a quench leaves more disorder than a real glass has, and the composition may really crystallise or unmix. VASP then calculated the cells in r²SCAN+rVV10 at one k-point, without spin. A cell counts as relaxed if no force is over 0.15 eV/Å. A learned potential proposes how the ions follow a strain or a field, and directions in which it slides are pinned. That can leave one cell's modulus a fifth too high. The moduli are Voigt's averages, an upper bound. Neighbours are counted within 0.4 Å of the sum of their covalent radii but not across four-membered rings, and their means are over the atoms. The mean bond length averages each kind of bond's median. The formation energy is from the elements' crystals and molecules, whose runs had their own cutoff and k-meshes, with no correction. The electrons' responses are plain r²SCAN's. The spectrum is of independent electrons on a finer mesh, with the empty bands raised by HSE06's shift. Tauc's line is fitted where α is 100,000 to 400,000 per cm. The index is at 1550 nm, from that spectrum alone. The index leaves out the defects' absorption, below the Tauc gap or under 0.25 eV in r²SCAN. A nearly gapless cell's index can be a fifth from the others'.", "check_against_measurements": {"summary": "Against measurements on chalcogenide films and glasses, this method's mean error, and its root-mean-square error in a change, were: density 3% low and 4% (32 cases, and 1 with no value); Young's modulus 14% low and 20% (32 cases); index 7% high and 11% (18 cases); dielectric constant κ 4% high and 24% (8 cases, and 2 with no value); Tauc gap 22% low and 29% (27 cases). Over amorphous materials of all sorts, they were 1% high and 2% for 50 bond lengths, and 1% high and 13% for 53 coordination numbers. Between like materials the Tauc gap did no better than predicting no change. There were too few cases to judge dielectric constant κ. No formation energy or thermal conductivity was compared.", "properties": {"density": {"bar": "met", "least_change_taken_as_resolved": "10%"}, "Young's modulus": {"bar": "missed, with an error in a change of 20%, against a bar of 13% and 44% for predicting no change", "least_change_taken_as_resolved": "22%"}, "refractive index": {"bar": "missed, with an error in a change of 11%, against a bar of 3.5% and 22% for predicting no change", "least_change_taken_as_resolved": "13%"}, "mean bond length": {"bar": "missed, with an error in a change of 2.7% among films, against a bar of 2% and 22% for predicting no change", "least_change_taken_as_resolved": "4%"}, "mean coordination number": {"bar": "missed, with an error in a change of 13% (15% among films), against a bar of 10% and 69% for predicting no change", "least_change_taken_as_resolved": "17%"}}, "failed": {"Tauc gap, between like materials": "an error in a change of 29%, against a bar of 9% and 24% for predicting no change"}}, "atoms_in_the_cell": {"As": 8, "Ge": 43, "Se": 23, "Te": 25}, "density_g_per_cm3": 4.951, "youngs_modulus_gpa": 28.364, "mean_coordination": 2.949, "mean_bond_length_angstrom": 2.551, "formation_energy_ev_per_atom": -0.02, "bulk_modulus_gpa": 20.448, "shear_modulus_gpa": 11.177, "failures": [], "structure_from_the_learned_potential": {"cubic_cell_side_angstrom": 14.293, "positions_angstrom": {"As": [[13.541, 8.183, 1.614], [7.659, 9.446, 10.751], [10.788, 5.77, 2.298], [8.817, 5.841, 5.808], [6.704, 11.991, 7.785], [7.055, 1.624, 1.76], [12.072, 4.586, 4.014], [4.661, 12.759, 6.556]], "Ge": [[10.677, 11.07, 0.871], [1.46, 13.373, 8.093], [2.467, 2.506, 9.73], [13.942, 10.082, 10.392], [7.857, 8.221, 8.673], [7.659, 14.197, 8.567], [2.36, 11.494, 2.554], [3.692, 13.677, 2.759], [2.894, 2.466, 0.25], [10.998, 8.168, 3.162], [3.822, 4.642, 9.311], [8.735, 5.148, 3.439], [8.956, 1.744, 12.461], [7.077, 12.767, 11.835], [1.485, 5.937, 11.326], [1.403, 13.578, 11.952], [2.311, 10.988, 8.422], [1.767, 5.337, 3.355], [12.046, 9.555, 7.278], [9.021, 0.783, 0.444], [6.496, 6.577, 5.812], [2.72, 1.481, 3.859], [3.248, 8.392, 13.802], [6.846, 3.772, 0.449], [14.138, 10.042, 0.055], [1.69, 10.914, 4.861], [11.17, 4.011, 10.402], [11.033, 2.431, 3.483], [3.801, 10.537, 10.358], [6.046, 7.764, 11.518], [9.541, 13.955, 5.87], [14.291, 6.464, 0.056], [13.617, 3.773, 9.787], [11.616, 1.161, 8.69], [14.05, 4.044, 2.64], [7.09, 5.494, 10.732], [1.199, 9.324, 12.352], [3.571, 4.194, 6.821], [12.096, 6.677, 9.038], [1.329, 7.869, 2.895], [6.135, 11.273, 10.084], [9.039, 12.652, 14.205], [9.081, 8.104, 4.844]], "Se": [[3.822, 8.14, 10.64], [6.861, 5.616, 2.008], [13.594, 6.932, 12.174], [13.452, 4.271, 0.344], [2.772, 11.443, 12.367], [12.185, 10.926, 13.326], [2.383, 6.132, 0.011], [6.131, 3.8, 9.378], [3.217, 9.224, 2.059], [10.269, 3.133, 8.3], [0.397, 12.029, 1.328], [9.47, 12.582, 11.833], [0.298, 5.854, 9.014], [11.745, 9.187, 9.822], [5.409, 4.534, 5.353], [7.673, 0.981, 6.338], [5.718, 7.507, 7.869], [12.172, 7.189, 6.67], [8.657, 2.726, 3.645], [0.611, 8.812, 4.972], [0.774, 9.183, 8.451], [8.969, 6.258, 9.42], [6.818, 11.826, 14.043]], "Te": [[3.495, 1.571, 6.336], [6.58, 1.047, 11.599], [10.173, 13.04, 8.253], [0.204, 1.513, 3.201], [0.39, 2.071, 8.089], [9.185, 9.677, 6.955], [9.165, 12.166, 3.964], [8.688, 4.388, 12.837], [5.877, 7.915, 14.053], [9.382, 8.882, 1.164], [3.811, 10.248, 6.349], [13.863, 12.775, 9.979], [4.748, 3.934, 13.239], [6.568, 8.474, 4.039], [11.378, 1.431, 11.502], [4.645, 0.332, 0.494], [0.942, 3.153, 11.826], [5.747, 12.881, 4.127], [0.198, 12.783, 5.695], [11.783, 0.856, 5.416], [3.747, 3.583, 2.623], [11.458, 1.373, 1.141], [11.815, 11.875, 3.077], [1.37, 5.27, 5.892], [3.439, 0.129, 10.351]]}}, "structure_relaxed_by_dft": {"cubic_cell_side_angstrom": 14.306, "positions_angstrom": {"As": [[13.583, 8.151, 1.495], [7.686, 9.469, 10.762], [10.919, 5.796, 2.39], [8.941, 5.864, 5.898], [6.61, 12.094, 7.791], [7.188, 1.712, 1.876], [12.147, 4.586, 4.152], [4.524, 12.682, 6.51]], "Ge": [[10.679, 11.088, 0.88], [1.404, 13.438, 8.082], [2.529, 2.512, 9.72], [13.843, 10.082, 10.334], [7.918, 8.205, 8.71], [7.476, 0.08, 8.554], [2.269, 11.57, 2.578], [3.725, 13.681, 2.721], [2.954, 2.55, 0.26], [11.082, 8.25, 3.263], [3.944, 4.632, 9.38], [8.852, 5.197, 3.513], [8.874, 1.723, 12.497], [6.972, 12.725, 11.923], [1.234, 5.935, 11.199], [1.413, 13.581, 11.894], [2.269, 10.992, 8.422], [1.933, 5.48, 3.368], [12.017, 9.625, 7.2], [9.021, 0.797, 0.462], [6.593, 6.439, 5.914], [2.783, 1.438, 3.88], [3.243, 8.336, 13.565], [6.973, 3.872, 0.549], [14.106, 10.028, 14.252], [1.603, 10.92, 4.868], [11.058, 3.921, 10.387], [11.138, 2.408, 3.485], [3.762, 10.453, 10.347], [6.129, 7.761, 11.614], [9.583, 13.888, 5.919], [14.277, 6.439, 14.238], [13.526, 3.638, 9.685], [11.486, 1.14, 8.663], [14.176, 4.14, 2.778], [7.173, 5.514, 10.839], [1.092, 9.292, 12.238], [3.77, 4.141, 6.879], [11.987, 6.652, 8.839], [1.41, 7.984, 2.727], [6.088, 11.248, 10.093], [8.976, 12.658, 14.302], [9.077, 8.106, 4.838]], "Se": [[3.855, 8.05, 10.774], [6.994, 5.736, 2.093], [13.354, 6.77, 12.103], [13.561, 4.244, 0.472], [2.647, 11.385, 12.328], [12.131, 10.924, 13.283], [2.34, 6.083, 14.165], [6.232, 3.762, 9.527], [3.282, 9.409, 2.001], [10.015, 3.048, 8.363], [0.377, 12.032, 1.183], [9.371, 12.559, 11.897], [0.095, 5.787, 8.89], [11.664, 9.179, 9.717], [5.707, 4.288, 5.533], [7.683, 0.915, 6.222], [5.787, 7.415, 7.955], [12.187, 7.266, 6.5], [8.743, 2.747, 3.702], [0.41, 8.882, 4.713], [0.675, 9.224, 8.383], [9.11, 6.33, 9.635], [6.751, 11.78, 14.15]], "Te": [[3.587, 1.507, 6.357], [6.422, 0.983, 11.789], [9.96, 13.063, 8.408], [0.286, 1.579, 3.149], [0.593, 2.239, 7.891], [9.136, 9.726, 6.944], [9.295, 12.039, 4.046], [8.813, 4.388, 12.9], [5.882, 8.067, 14.124], [9.414, 8.883, 1.244], [3.719, 10.136, 6.321], [13.82, 12.806, 9.969], [4.866, 4.047, 13.368], [6.483, 8.373, 4.159], [11.311, 1.373, 11.51], [4.712, 0.397, 0.46], [0.869, 3.089, 11.744], [5.724, 12.828, 4.15], [0.063, 12.75, 5.744], [11.805, 0.89, 5.54], [3.816, 3.601, 2.664], [11.468, 1.463, 1.062], [11.918, 11.919, 3.035], [1.965, 5.789, 5.944], [3.467, 0.071, 10.242]]}}, "run_times": ["melt and quench on a learned NEP in LAMMPS, and an anneal on PET-MAD-S 1.6, 6 runs (99 to 101 atoms): 895 to 1,108 s each on 4 vCPUs (AMD EPYC).", "r²SCAN+rVV10 relaxation in VASP, 6 runs (99 to 101 atoms): 705 to 2,129 s each on 16 vCPUs (AMD EPYC, Intel Xeon).", "r²SCAN response to a field in VASP, 2 runs (99 to 101 atoms): 2,669 to 2,919 s each on 16 vCPUs (AMD EPYC, Intel Xeon).", "r²SCAN+rVV10 force constants in VASP, 2 runs (99 to 101 atoms): 662 to 919 s each on 16 vCPUs (AMD EPYC).", "r²SCAN+rVV10 elastic constants in VASP, 6 runs (99 to 101 atoms): 764 to 1,498 s each on 16 vCPUs (AMD EPYC, Intel Xeon).", "HSE06 levels in VASP, 4 runs (99 to 101 atoms): 152 to 525 s each on 16 vCPUs (AMD EPYC, Intel Xeon).", "r²SCAN optical spectrum in VASP, 4 runs (99 to 101 atoms): 352 to 817 s each on 16 vCPUs (AMD EPYC, Intel Xeon).", "r²SCAN response to a field in VASP, with no result, 2 runs: 103 to 122 s each on 16 vCPUs (AMD EPYC)."]}